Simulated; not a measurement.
{"formula": "BaAuBi3", "space_group": "Pmn2_1", "property": "Bader charges", "method": {"name": "r²SCAN+rVV10, with Bader's analysis of the density", "program": "our DFT code", "known_error": "In our tests on over 100 crystals, our DFT code's and VASP's mean charges of an element differed by 0.01 e in the median, and by about 0.3 e at most, in perchlorates, where our DFT code's match a calculation with all the electrons."}, "notes": ["A Bader charge is not an oxidation state: in a salt it's usually smaller, and in an alloy it also counts how the atoms share the space.", "Our own script averages the atoms' charges, and gives any maximum of the density on a bond between two like atoms of a non-metal or metalloid to those atoms.", "Electrons between the atoms, as in an electride, count as an atom's unless the density has a maximum there.", "The values leave out spin–orbit coupling."], "structure": {"cell": {"a": 6.807, "b": 6.961, "c": 6.82}, "sites": [["Ba", "2a", 0, 0.2391, 0], ["Au", "2a", 0, 0.6183, 0.3318], ["Bi", "2a", 0, 0.9052, 0.6233], ["Bi", "4b", 0.2463, 0.2914, 0.4895]], "relaxed_in": "r²SCAN+rVV10", "starting_structure": "a calculated one from the Alexandria database"}, "values": {"mean_charges_e": {"Ba": 1.29, "Au": -0.76, "Bi": -0.18}, "mean_basin_volumes_Å3": {"Ba": 28.4, "Au": 29.0, "Bi": 34.7}}, "ground_state": {"method": "r²SCAN+rVV10", "program": "our DFT code", "energy_above_hull_meV_per_atom": 98, "magnetic_order": "none"}, "run_times": {"this_property": ["Our DFT code, r²SCAN+rVV10 single point with Bader charges (10 atoms, 250 k-points): 17 s on 16 vCPUs (AMD EPYC)."]}}